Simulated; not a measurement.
{"formula": "FeRhAl2", "space_group": "P4/mmm", "property": "optical response and colour of a metal", "method": {"name": "r²SCAN", "program": "dft", "known_error": "In our tests on 21 metals, its reflectance near 633 nm missed the measured one by 4 percentage points in the median, but by 19 to 28 in copper, TiN and AuAl₂, and in an earlier test by 38 in VN."}, "notes": ["The spectrum is that of independent particles, without local fields or spin–orbit coupling. The free electrons' damping isn't calculated, but taken as 0.1 eV. The transitions between bands are smeared by 0.1 eV, and their lifetimes, which would smooth peaks and dips, are left out.", "A reflectance is a flat surface's at normal incidence, and the colour is that of its mirror reflection in daylight. They and ε are means over polarisations. The film is free-standing and has that mean ε, and the sunlight is AM1.5G. The sphere is far smaller than the wavelength, and a value for a range is a mean over photon energy. The dip is the lowest clear local minimum from 390 to 750 nm, and its place is only rough.", "These are the figures of the magnetic order that is given, and can change much with that order. The plasma energy and colour can be far off if the moments are false.", "The lowest plasmon is taken as the first energy at which ε₁ rises through zero with an ε₂ under 2, or under 5 if that zero is sharp. The strongest peak of energy loss can lie far higher. Over 8 eV ε₁ often grazes zero, so the plasmon can be many eV wide, and another zero could have counted. Its energy hasn't been tested against measurement.", "The remaining notes are on the crystal's structure and ground state.", "r²SCAN puts the magnetic metals Cr, Fe and Co too low in energy beside many of their compounds, so one that has been made can seem unstable, most of all where that element is among its competing phases.", "r²SCAN can give a metal moments that are too large, or that the real one lacks, and can choose the wrong order."], "values": {"unscreened_plasma_energy_of_free_electrons_eV": 3.31, "polarisation_of_plasmon_and_onset": "none, as they are those of the mean ε", "lowest_plasmon_eV": 20.4, "interband_onset_eV": null, "reflectance_percent": {"450 nm": 42, "550 nm": 55, "633 nm": 63, "650 nm": 63}, "permittivity_at_633_nm": {"ε1": -8.5, "ε2": 17}, "dip_in_reflectance": {"wavelength_nm": 410, "reflectance_percent": 36}, "interband_ε2": {"0.5 eV": 68, "0.75 eV": 40, "1 eV": 36, "1.25 eV": 36, "1.5 eV": 36, "2 eV": 16, "3 eV": 8.6, "5 eV": 8.3}, "plasmonic_quality_−ε1/ε2_at_633_nm": 0.5, "colour_CIELAB": {"L*": 79, "a*": 2, "b*": 14, "C*": 14}, "sunlight_absorbed_by_an_opaque_piece_percent": 41, "daylight_through_a_10_nm_film_percent": 34, "width_of_hyperbolic_range_eV": 0.0, "absorption_of_a_small_sphere_in_water_um2_per_um3": {"400 to 700 nm": 22, "700 to 1350 nm": 4.3}, "mean_interband_ε2_from_800_to_2500_nm": 42}, "structure": {"cell": {"a": 4.255, "c": 2.85}, "sites": [["Fe", "1a", 0, 0, 0], ["Rh", "1c", 0.5, 0.5, 0], ["Al", "2e", 0, 0.5, 0.5]], "relaxed_in": "r²SCAN", "starting_structure": "a calculated one from the Open Quantum Materials Database"}, "ground_state": {"method": "r²SCAN", "program": "dft", "energy_above_hull_meV_per_atom": 45, "magnetic_order": "antiferromagnetic"}, "notes_on_the_results": {"notes": ["The mean ε₁ first rises through zero at 0.81 eV, but with an ε₂ of 40 that is too damped to count as a plasmon. The lowest zero that is sharp, or has little loss, is the plasmon at 20.40 eV.", "Up to 8 eV, the mean ε₂ of the transitions between bands has a local peak of 8.8 at 5.1 eV. It is already over 1 at 0.3 eV, the lowest energy that is looked at, so no onset is given. A clear window, in which it stays under 1 just above the plasmon, is looked for only where the plasmon lies under 5 eV.", "At 633 nm, depending on the polarisation, it reflects 60% across c and 69% along c, a contrast of 9 points.", "The absorption of a small sphere of it in water has no strong, clear peak between 0.5 and 5 eV. The sphere's plasmon needs ε₁ near −3.5 and a small ε₂.", "From 7.54 eV to 8 eV, the highest that is looked at, ε₁ is negative for one polarisation and positive for another, and that is the widest of several such stretches. But to count as hyperbolic it has to be larger in size than ε₂ in both, and no such range is 0.05 eV wide. Within that stretch it comes nearest at 7.76 eV, where ε is −0.86 + 7.3i across c and 0.93 + 7.4i along c.", "The remaining notes are on the crystal's structure and ground state.", "Another structure of this formula, one from the Materials Project in space group I4/mmm, lies 14 meV per atom below the crystal."]}, "run_times": {"this_property": ["r²SCAN single point with independent-particle optics (8 atoms, 2,048 k-points, 94 bands, k·p interpolation between the k-points, spin-polarised): 68 s on 16 vCPUs (Intel Xeon)."]}}